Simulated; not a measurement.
{"formula": "Cu2CdSiS4", "space_group": "I-42m", "property": "phonon spectrum", "method": {"name": "harmonic phonons by finite displacements in r²SCAN", "program": "Our DFT code for the forces and phonopy 4.13 for the interpolation, with our own scripts for the force constants and sums", "known_error": "In our tests of r²SCAN on insulators without moments, the highest optical frequency at Γ, without any longitudinal shift, was typically 1.3% from the measured one (91 crystals) and the entropy at 298 K 1.2% (62), with nine in ten within about 6 and 4%, but one soft polar mode was 30% too low."}, "notes": ["The force constants are from frozen waves at 4 distinct wavevectors, on a superlattice that is at least 10 Å across.", "The LO–TO splitting is from Born charges and ε∞ found by perturbation theory in our DFT code with r²SCAN.", "The optical frequencies at Γ are without the shift of the longitudinal modes.", "The sums over the modes are given whether or not the crystal survives to each temperature, and leave out anharmonicity and thermal expansion.", "An instability between the calculated wavevectors could be missed, as could a weak one to a uniform strain.", "The Debye temperature is that of a Debye spectrum with the same mean frequency, and can lie far from the usual one, which rests on the sound waves.", "The dispersion's lines are in the reciprocal axes of the conventional cell, and run from Γ up to the wave that doubles the primitive cell. A point with * is interpolated, which is least sure for the lowest branches, and can make a real mode imaginary. At ζ = 0 the longitudinal modes have their shift for that direction.", "Wavevectors q are in the reciprocal axes of the conventional cell.", "The remaining notes are on the crystal's structure and ground state.", "r²SCAN puts Cu's and Ag's filled d levels too high, so such a compound's gap is typically 0.6 to 1.1 eV too narrow, and can close."], "structure": {"cell": {"a": 5.457, "c": 10.252}, "sites": [["Cu", "4d", 0, 0.5, 0.25], ["Cd", "2a", 0, 0, 0], ["Si", "2b", 0, 0, 0.5], ["S", "8i", 0.2186, 0.2186, 0.3705]], "relaxed_in": "r²SCAN", "starting_structure": "a calculated one from the Alexandria database"}, "values": {"has_imaginary_modes": false, "highest_frequency_cm-1": 534, "optical_frequencies_at_gamma_cm-1": [61, 61, 81, 86, 114, 114, 163, 184, 184, 269, 269, 276, 281, 281, 296, 301, 312, 384, 478, 478, 505], "highest_longitudinal_frequency_at_gamma_cm-1": 532, "frequencies_at_zone_boundary_cm-1": {"q = (1/2, 0, 1/2)": [51, 59, 75, 76, 79, 96, 100, 106, 124, 179, 197, 199, 242, 249, 266, 281, 290, 295, 301, 316, 381, 489, 495, 513], "q = (0, 0, 1)": [56, 56, 68, 68, 70, 71, 108, 108, 115, 186, 206, 206, 258, 258, 266, 276, 276, 282, 303, 308, 382, 486, 486, 534], "q = (1/2, 1/2, 0)": [56, 56, 59, 59, 68, 79, 96, 102, 133, 192, 194, 201, 244, 250, 261, 269, 284, 299, 309, 316, 386, 486, 495, 523]}, "dispersion_cm-1": {"(ζ, 0, 0)": {"ζ = 0": [0, 0, 0, 61, 63, 81, 86, 114, 114, 163, 184, 194, 269, 271, 276, 281, 289, 296, 301, 312, 384, 478, 505, 508], "ζ = 1/4*": [39, 44, 61, 69, 72, 81, 93, 109, 113, 171, 189, 191, 255, 264, 267, 283, 287, 301, 302, 314, 382, 482, 503, 507], "ζ = 1/2*": [49, 66, 72, 73, 83, 96, 103, 105, 122, 185, 189, 199, 241, 254, 261, 285, 288, 296, 300, 314, 381, 488, 504, 506], "ζ = 3/4*": [56, 67, 69, 73, 74, 79, 104, 108, 121, 186, 201, 205, 249, 254, 263, 282, 282, 287, 303, 308, 381, 487, 494, 523], "ζ = 1": [56, 56, 68, 68, 70, 71, 108, 108, 115, 186, 206, 206, 258, 258, 266, 276, 276, 282, 303, 308, 382, 486, 486, 534]}, "(ζ, ζ, 0)": {"ζ = 0": [0, 0, 0, 61, 63, 81, 86, 114, 114, 163, 184, 194, 269, 271, 276, 281, 289, 296, 301, 312, 384, 478, 505, 508], "ζ = 1/8*": [26, 34, 55, 61, 66, 81, 90, 110, 114, 167, 187, 192, 263, 264, 270, 282, 286, 299, 303, 316, 383, 481, 503, 508], "ζ = 1/4*": [45, 56, 60, 66, 80, 93, 97, 99, 118, 179, 188, 192, 254, 255, 262, 278, 284, 300, 309, 319, 383, 487, 497, 511], "ζ = 3/8*": [56, 59, 60, 66, 73, 84, 95, 102, 129, 189, 194, 195, 247, 252, 256, 272, 285, 299, 314, 314, 385, 490, 492, 519], "ζ = 1/2": [56, 56, 59, 59, 68, 79, 96, 102, 133, 192, 194, 201, 244, 250, 261, 269, 284, 299, 309, 316, 386, 486, 495, 523]}, "(0, 0, ζ)": {"ζ = 0": [0, 0, 0, 61, 61, 81, 87, 114, 114, 169, 184, 184, 269, 269, 276, 281, 281, 296, 301, 319, 384, 478, 478, 532], "ζ = 1/4*": [22, 22, 38, 61, 61, 80, 88, 113, 113, 171, 187, 187, 268, 268, 274, 280, 280, 295, 302, 316, 383, 480, 480, 532], "ζ = 1/2*": [41, 41, 63, 63, 64, 77, 95, 111, 111, 175, 195, 195, 264, 264, 270, 279, 279, 292, 305, 310, 383, 482, 482, 533], "ζ = 3/4*": [52, 52, 66, 66, 70, 73, 109, 109, 109, 182, 203, 203, 260, 260, 267, 277, 277, 286, 305, 307, 382, 485, 485, 534], "ζ = 1": [56, 56, 68, 68, 70, 71, 108, 108, 115, 186, 206, 206, 258, 258, 266, 276, 276, 282, 303, 308, 382, 486, 486, 534]}}, "density_of_states": {"bin_width_cm-1": 40, "percent_of_modes": [1, 20, 14, 3, 10, 2, 15, 18, 0, 4, 0, 0, 11, 1]}, "mean_frequency_cm-1": 226, "mean_frequency_by_element_cm-1": {"Cu": 112, "Cd": 96, "Si": 379, "S": 278}, "debye_temperature_of_the_mean_frequency_K": 434, "widest_gap_cm-1": 92, "branch_groups": [{"branches": 9, "range_cm-1": [0, 133], "kinetic_energy_percent": {"Cu": 56, "Cd": 28, "S": 14}}, {"branches": 3, "range_cm-1": [163, 206], "kinetic_energy_percent": {"S": 51, "Si": 26, "Cu": 18}}, {"branches": 8, "range_cm-1": [241, 319], "kinetic_energy_percent": {"S": 89}}, {"branches": 1, "range_cm-1": [381, 386], "kinetic_energy_percent": {"S": 99}}, {"branches": 3, "range_cm-1": [478, 534], "kinetic_energy_percent": {"Si": 61, "S": 39}}], "zero_point_energy_meV_per_atom": 42.1, "vibrational_free_energy_meV_per_atom": {"50 K": 41, "100 K": 38, "200 K": 21, "298 K": -6, "600 K": -128, "1000 K": -348}, "vibrational_entropy_J_per_K_mol_atoms": {"50 K": 3.9, "100 K": 10.5, "200 K": 21.8, "298 K": 30.1, "600 K": 46.4, "1000 K": 58.9}, "isochoric_heat_capacity_J_per_K_mol_atoms": {"50 K": 6.6, "100 K": 12.8, "200 K": 19.5, "298 K": 22.0, "600 K": 24.1, "1000 K": 24.6}, "isochoric_specific_heat_at_298_K_J_per_g_K": 0.445, "mean_on_site_force_constant_N_per_m": {"Cu": 59, "Cd": 92, "Si": 279, "S": 167}, "rms_displacement_along_one_axis_at_298_K_Å": {"Cu": 0.126, "Cd": 0.12, "Si": 0.084, "S": 0.095}, "rms_displacement_along_one_axis_at_0_K_Å": {"Cu": 0.054, "Cd": 0.046, "Si": 0.047, "S": 0.05}, "rms_displacement_by_axis_at_298_K_Å": {"Cu": {"c": 0.129, "perpendicular to c": 0.125}, "Cd": {"c": 0.132, "perpendicular to c": 0.113}, "Si": {"c": 0.083, "perpendicular to c": 0.084}, "S": {"c": 0.095, "perpendicular to c": 0.094}}}, "ground_state": {"method": "r²SCAN", "program": "our DFT code", "energy_above_hull_meV_per_atom": 0, "magnetic_order": "none"}, "repeats": [{"of": "harmonic phonons", "report": ["VASP repeated the harmonic phonons with r²SCAN, on our DFT code's structure, at all its wavevectors. The Born charges and ε∞ are our DFT code's.", "Stability of the harmonic phonons in r²SCAN: no mode is imaginary at the wavevectors that were calculated, and the interpolation finds none between them, though it can miss a weak instability to a uniform strain.", "At Γ the optical modes are at 61 (×2), 81, 86, 114 (×2), 162, 184 (×2), 268 (×2), 276, 281 (×2), 296, 301, 312, 382, 476 (×2) and 502 cm⁻¹. That is without the field of a longitudinal wave, with which the highest is 529 cm⁻¹. The whole spectrum's top is 531 cm⁻¹.", "On the zone's boundary, where a wave doubles the cell, the lowest mode at each point is 52 cm⁻¹ at q = (1/2, 0, 1/2), 57 cm⁻¹ at q = (0, 0, 1) and 57 cm⁻¹ at q = (1/2, 1/2, 0). The softest has 74% of its kinetic energy on Cd, 15% on S and 11% on Cu, and moves the atoms mostly along c. Cd moves furthest. Here q is in the reciprocal axes of the conventional cell.", "Branches, with each element's share of their kinetic energy: 9 from 0 to 133 cm⁻¹ (56% Cu, 29% Cd, 13% S); 3 from 162 to 206 cm⁻¹ (52% S, 25% Si, 18% Cu); 8 from 240 to 319 cm⁻¹ (89% S); 1 from 379 to 385 cm⁻¹ (99% S); 3 from 476 to 531 cm⁻¹ (61% Si, 38% S). The widest gap between them spans 91 cm⁻¹. The lowest gap runs from 133 to 162 cm⁻¹, and the frequency of its upper edge is 1.22 times that of its lower edge.", "The mean frequency is 226 cm⁻¹. By element it is 112 for Cu, 96 for Cd, 378 for Si and 278 for S. At 298 K the root-mean-square displacement along one axis, averaged over all directions, is 0.126 Å for Cu, 0.119 Å for Cd, 0.083 Å for Si and 0.094 Å for S.", "The zero-point energy is 42.0 meV per atom, and the vibrational free energy, with it, is −6 meV per atom at 298 K, −128 at 600 K and −348 at 1000 K. At 298 K the entropy is 30.1 and the heat capacity at constant volume 22.0 J/(K·mol of atoms), which is 88% of 3R. These leave out anharmonicity and thermal expansion.", "For this check both codes moved the atoms by about 0.025 Å, and not the first run's 0.003, so our test by energy that the electrons kept their state is looser. VASP's energy at rest isn't tested, since the codes' energies can't be compared.", "VASP repeated the forces on our DFT code's structure."], "run_times": {"this_calculation": ["Our DFT code, r²SCAN single point, 10 runs (8 atoms, 6×6×6 k-mesh): 23 to 43 s each on 4 vCPUs (AMD EPYC), summing to 5.6 min.", "Our DFT code, r²SCAN single point, 24 runs (16 atoms, 108 k-points): 15 to 38 s each on 16 vCPUs (AMD EPYC), summing to 8.6 min.", "phonopy, phonon spectrum and thermal properties from given force constants (8 atoms): 2 s on 4 vCPUs (AMD EPYC)."]}}], "notes_on_the_results": {"notes": ["The zone's boundary is listed only where a wave doubles the cell. The softest mode there has 74% of its kinetic energy on Cd, 15% on S and 11% on Cu, and moves the atoms mostly along c. Cd moves furthest."]}, "run_times": {"this_property": ["Our DFT code, r²SCAN single point, 11 runs (8 atoms, 6×6×6 k-mesh): 12 to 52 s each on 4 vCPUs (AMD EPYC), summing to 5.7 min.", "Our DFT code, r²SCAN single point, 24 runs (16 atoms, 108 k-points): 14 to 28 s each on 16 vCPUs (AMD EPYC), summing to 7.9 min.", "Our DFT code, r²SCAN DFPT permittivity and Born charges with their ground state (8 atoms, 147 k-points, further k-points of its own for the field's response): 22 s on 16 vCPUs (AMD EPYC).", "phonopy, phonon spectrum and thermal properties from given force constants (8 atoms): 3 s on 4 vCPUs (AMD EPYC).", "phonopy, phonon density of states from given force constants (8 atoms): 2 s on 4 vCPUs (AMD EPYC).", "phonopy, phonon dispersion from given force constants (8 atoms): 2 s on 4 vCPUs (AMD EPYC).", "Together these used 2.6 vCPU-hours."]}}